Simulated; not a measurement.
{"formula": "Na3ScBr6", "space_group": "P-31c", "property": "effective masses", "method": {"name": "r²SCAN+rVV10 without spin–orbit coupling or phonons, as the bare bands' conductivity masses, averaged over each edge's carriers at 300 K", "program": "The DFT code and BoltzTraP2 26.3.1"}, "notes": ["A carrier's mass is the harmonic mean over directions.", "The distance to the next band is the least at one k-point, among the states within 0.1 eV of the edge.", "The remaining notes are on the crystal's structure and ground state.", "The gap of a halide in r²SCAN+rVV10 is typically 25 to 35% too narrow, by our tests."], "caution": "Some of these results are doubtful; see the notes after them.", "structure": {"cell": {"a": 7.182, "c": 12.99}, "sites": [["Na", "2a", 0, 0, 0.25], ["Na", "4f", "1/3", "2/3", 0.5343], ["Sc", "2c", "1/3", "2/3", 0.25], ["Br", "12i", 0.0426, 0.3612, 0.129]], "relaxed_in": "r²SCAN+rVV10", "starting_structure": "a measured one from the Crystallography Open Database"}, "values": {"electron_mass_mₑ": 20, "electron_masses_by_direction_mₑ": {"in the ab plane": 28, "along c": 13}, "electron_density_of_states_mass_mₑ": 19, "effective_density_of_conduction_states_at_300_K_per_cm3": 2.1e+21, "conduction_bottom_at": "Γ", "distance_to_the_next_conduction_band_eV": 0.0, "hole_mass_mₑ": 5.2, "hole_masses_by_direction_mₑ": {"in the ab plane": 7.0, "along c": 3.4}, "hole_density_of_states_mass_mₑ": 5.7, "effective_density_of_valence_states_at_300_K_per_cm3": 3.4e+20, "valence_top_at": "Γ", "distance_to_the_next_valence_band_eV": 0.0}, "ground_state": {"method": "r²SCAN+rVV10", "program": "dft", "energy_above_hull_meV_per_atom": 13, "magnetic_order": "none"}, "notes_on_the_results": {"on_the_method": {"known_error": "We have no test on bands as narrow as its electrons' and holes', whose masses depend strongly on the functional, and whose real carriers often hop as small polarons."}}, "run_times": {"this_property": ["r²SCAN+rVV10 single point with band energies, 5 runs (20 atoms, 32 k-points): from 9 s (bands at 24 k-points) to 36 s (bands at 320 k-points) on 16 vCPUs (AMD EPYC), summing to 1.9 min.", "BoltzTraP2, band interpolation and Boltzmann transport (20 atoms, 17 bands, 146 irreducible k-points): 8 s on 4 vCPUs (AMD EPYC).", "Together these used 31 vCPU-minutes."]}}